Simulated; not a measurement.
{"formula": "Ta3CoN", "space_group": "P-1", "property": "orbital make-up of the electronic states", "method": {"name": "r²SCAN, with Löwdin's projections of the states", "program": "our DFT code", "known_error": "In our tests on 61 crystals, our DFT code and VASP agreed within 0.05 eV on a centre and 1 point on a share nine times in ten, but another choice of orbitals often changes a share by 10 to 60% of itself, and typically moves a centre by 0.1 eV, or by 0.3 for an early metal's d and 0.7 for a metal's p."}, "notes": ["Our DFT code projects the states on free atoms' orbitals, made orthogonal by Löwdin's method, and our own script averages over energy, so counts and shares are approximate.", "A shell's centre is the mean energy of the middle 80% of its filled states, over all its element's atoms, and its marks are the means around their 10% and 90% points. Its count includes its share of the bonds, so a formally empty shell has one too.", "What a shell has below the lowest energy that is counted, as in the 2s bands of N, O and F, is left out, so its count can be short.", "Energies are from the Fermi level, and states are counted down to −12 eV. A shell may have gaps between its marks, so its centre is a mean and needn't be a level. Weight in a distant band can pull a mark far out, and the centre too.", "Densities of states are of both spins, and are converged to about 5%, except beside narrow peaks and in dips. Those at the Fermi level are averaged over about 0.1 eV, so beside a steep edge they take in its tail.", "The rest of the states lies in shells that aren't named, such as most elements' outer s, or in no orbital, as between the atoms. Most metals' empty p shells aren't projected on, so their neighbours' counts and shares take in part of that weight.", "These states are calculated without spin–orbit coupling, which would split Ta 5d.", "The remaining notes are on the crystal's structure and ground state.", "r²SCAN can give a metal moments that are too large, or that the real one lacks, and can choose the wrong order."], "structure": {"cell": {"a": 5.463, "b": 6.321, "c": 8.795, "alpha": 69.26, "beta": 84.24, "gamma": 73.27}, "sites": [["Ta", "2i", 0.103, 0.0992, 0.751], ["Ta", "2i", 0.1449, 0.5882, 0.7493], ["Ta", "2i", 0.2678, 0.1612, 0.0497], ["Ta", "2i", 0.2701, 0.9583, 0.4512], ["Ta", "2i", 0.2806, 0.461, 0.4357], ["Ta", "2i", 0.286, 0.64, 0.0638], ["Co", "2i", 0.4929, 0.7898, 0.7459], ["Co", "2i", 0.4942, 0.2178, 0.7514], ["N", "1a", 0, 0, 0], ["N", "1c", 0, 0.5, 0], ["N", "2i", 0.0003, 0.2586, 0.4972]], "relaxed_in": "r²SCAN", "starting_structure": "a calculated one from the Alexandria database"}, "values": {"filled_shells": {"Ta 5d": {"electrons_per_atom": 3.8, "centre_eV": -3.0, "lower_mark_eV": -6.6, "upper_mark_eV": -0.6}, "Co 3d": {"electrons_per_atom": 7.8, "centre_eV": -2.39, "lower_mark_eV": -3.8, "upper_mark_eV": -0.8}, "N 2p": {"electrons_per_atom": 4.1, "centre_eV": -6.52, "lower_mark_eV": -7.9, "upper_mark_eV": -3.4}}, "states_at_the_fermi_level_per_eV_per_atom": 0.67, "mean_states_per_eV_per_atom_in_ranges_from_the_fermi_level": {"−1.5 to 0 eV": 0.67, "−0.3 to 0 eV": 0.68, "0 to 0.3 eV": 0.7, "0 to 1.5 eV": 0.58}, "shares_at_the_fermi_level_percent": {"Ta 5d": 61, "Co 3d": 28, "N 2p": 2, "the rest": 9}, "states_at_the_fermi_level_per_eV_per_atom_of_its_element": {"Ta 5d": 0.68, "Co 3d": 0.93, "N 2p": 0.076}}, "ground_state": {"method": "r²SCAN", "program": "our DFT code", "energy_above_hull_meV_per_atom": 57, "magnetic_order": "antiferromagnetic"}, "notes_on_the_results": {"notes": ["Within 1.5 eV of the Fermi level the density of states, per eV and atom and averaged over about 0.1 eV, is highest (0.97) at −1.45 eV. Within 1.5 eV of the Fermi level it is lowest (0.50) at +1.25 eV.", "The remaining notes are on the crystal's structure and ground state.", "The crystal's relaxation began in space group Cmcm with 10 atoms in the primitive cell, and didn't keep that symmetry."]}, "run_times": {"this_property": ["Our DFT code, r²SCAN single point with density of states (40 atoms, 105 k-points, 576-point k-mesh for the density of states, spin-polarised): 11 min on 16 vCPUs (AMD EPYC)."]}}